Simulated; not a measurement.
{"formula": "Cr2MnZn", "space_group": "P4mm", "property": "magnetic ground state among collinear orders", "method": {"name": "r²SCAN", "program": "dft", "known_error": "On metals of V to Ni other than oxides and halides in our tests, it told rightly whether a magnet has a net moment or is an antiferromagnet in 82 of 96, made strong magnets' net moments 14% too large on average, and gave moments to 13 of 22 that have no magnetic order. Its competing phases and elements may have used any of our builds. Put on one zero, their energies agreed within 0.13 meV per atom in nine of ten, but about one magnetic run in fifty ended in another state."}, "notes": ["The moments are spins alone, and a site's is that within a sphere whose radius is about 0.4 of its atom's shortest bond.", "A label such as Cr1 counts that element's sites, in the structure's order.", "r²SCAN puts the magnetic metals Cr, Fe and Co too low in energy beside many of their compounds, so one that has been made can seem unstable, most of all where that element is among its competing phases.", "Plain r²SCAN's moments in the antiferromagnetic metals that we tested were about right where the measured ones are large, but 1 to 2 μB too high where those are about 2 μB or less. Plain r²SCAN also gives moments, small or large, to many metals that have no magnetic order.", "r²SCAN's large moments on Cr made several metals' volumes over 5% too large in our tests."], "caution": "Some of these results are doubtful; see the notes after them.", "values": {"magnetic_order": "antiferromagnetic", "kind_of_order_is_decided_in_this_method": true, "net_moment_μB_per_formula_unit": 0.0, "site_moments_μB": {"Cr1": [3.2, -3.2], "Cr2": [2.79, -2.79], "Mn": [3.8, -3.8]}, "list_of_orders": [{"order": "the ground state's order (spins opposed in all of the Cr1–Cr2 pairs at 2.63 Å, all of the Cr2–Mn pairs at 2.63 Å, none of the Cr1–Mn pairs at 2.85 Å and all at 2.89 Å)", "energy_meV_per_magnetic_atom": -779}, {"order": "spins opposed in all of the Cr1–Cr2 pairs at 2.63 Å, all of the Cr2–Mn pairs at 2.63 Å, none of the Cr1–Mn pairs at 2.85 Å and none at 2.89 Å", "energy_meV_per_magnetic_atom": -719}, {"order": "spins opposed in half of the Cr1–Cr2 pairs at 2.63 Å, half of the Cr2–Mn pairs at 2.63 Å, all of the Cr1–Mn pairs at 2.85 Å and all at 2.89 Å", "energy_meV_per_magnetic_atom": -497}, {"order": "Cr opposed to Mn (spins opposed in none of the Cr1–Cr2 pairs at 2.63 Å, all of the Cr2–Mn pairs at 2.63 Å, all of the Cr1–Mn pairs at 2.85 Å and all at 2.89 Å) (1.8 to 2.5 μB on Cr)", "energy_meV_per_magnetic_atom": -376}, {"order": "parallel spins", "energy_meV_per_magnetic_atom": 0}]}, "structure": {"cell": {"a": 3.133, "c": 5.735}, "sites": [["Cr", "1a", 0, 0, 0], ["Cr", "1b", 0.5, 0.5, 0.2479], ["Mn", "1a", 0, 0, 0.4961], ["Zn", "1b", 0.5, 0.5, 0.7468]], "relaxed_in": "r²SCAN", "starting_structure": "a calculated one from the Alexandria database"}, "ground_state": {"method": "r²SCAN", "program": "dft", "energy_above_hull_meV_per_atom": 44}, "notes_on_the_results": {"notes": ["By their coarse meshes of k-points, the list's energies can be several meV off.", "Spins are opposed in all of the Cr1–Cr2 pairs at 2.63 Å and in all of the Cr2–Mn pairs at 2.63 Å. The spins form alternating (001) layers, 1.4 to 2.9 Å apart.", "This is the lowest state found from 22 collinear starts. The list's distances and energies, per Cr or Mn atom, are from rougher runs with fewer k-points, on one structure close to the final one. With the two compared states relaxed and with the full k-points, this state lies 29 meV per Cr or Mn atom below the state that parallel spins led to. Some spins of a parallel start turned over by themselves, so there is no relaxed parallel state to compare with. The list leaves out further states, from −464 up."]}}